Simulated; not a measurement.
{"formula": "Ti2Ge3Si", "space_group": "C222_1", "property": "lattice thermal conductivity", "of": {"temperature_K": 600}, "method": {"name": "the phonons' Boltzmann equation with three-phonon, four-phonon and isotope scattering but none by electrons, and wave-like tunnelling between branches, on forces from r²SCAN", "program": "The DFT code, phono3py 4.13 and FourPhonon 1.3, with our own scripts for the force constants", "known_error": "In our test on six metals, against the lattice's part in published calculations that have the electrons' scattering, three came within 15% and three were about 2 to 4 times too high, and four carbides and nitrides that we checked for their high values were 4 to 9 times too high."}, "notes": ["The conductivity is the ordered model's. Scattering by disorder is left out, so the disordered alloy's may be several times lower, above all where it mixes unlike masses.", "The conductivity is a mean over directions, for the perfect lattice as it is at 0 K, whether or not that survives to this temperature.", "The force constants were fitted to the forces in 118 randomly displaced supercells, without the long-range forces of Born charges, which need a gap.", "In r²SCAN the crystal has no gap, or one of under 0.1 eV. Heat that electrons carry, which is most of a good metal's, is left out, and so is their scattering of phonons. In our test, InAs, InSb and black phosphorus, whose calculated gaps are under 0.1 eV, came within 13% of their measured conductivities. Cu, TiC and θ-TaN came within 15% of the lattice's part in published calculations that have that scattering, but W was 4 times as high. Al was about 2 to 3.5 times as high as published even without it. TiN, HfN, TaC and NbC, which were checked for their high values, were 4 to 9 times as high as published lattice parts.", "The strongest bonds set the cubic forces' share, which says little of a loosely held atom.", "The carriers' medians are weighted by the heat that each mode carries, and that of the free path needn't be the product of the other two. These medians follow whichever modes still carry the heat, so more scattering can raise them.", "Branches are counted from the lowest at each wavevector.", "The phonons' mesh has 770 wavevectors, and a listed mode's share of the heat is that of all its equivalent wavevectors together. The modes nearest Γ also stand for the longer waves that the mesh misses, so their shares, and those of the lowest frequencies, depend on the mesh.", "Tunnelling between branches is in the conductivity, and is left out of the shares of the heat and of the medians. Tunnelling isn't calculated again for any figure in grains, with one isotope or without four-phonon scattering.", "The grains' walls are taken to scatter every phonon.", "The heat capacity and the diffusivity too are the vibrations' alone.", "The supercells' electrons are smeared by 0.2 eV, which weakens any anomaly that comes from the Fermi surface.", "Wavevectors q are in the reciprocal axes of the conventional cell."], "caution": "Some of these results are doubtful; see the notes after them.", "structure": {"cell": {"a": 4.967, "b": 8.526, "c": 8.701}, "sites": [["Ti", "4a", 0.2468, 0, 0], ["Ti", "4b", 0, 0.2484, 0.25], ["Ge", "4b", 0, 0.5824, 0.25], ["Ge", "8c", 0.2443, 0.1661, 0.5032], ["Si", "4b", 0, 0.9156, 0.25]], "relaxed_in": "r²SCAN", "starting_structure": "an ordered model of a disordered alloy, made by putting other elements into a structure from the Materials Project or the Crystallography Open Database and relaxing it with the learned potential PET-OMat"}, "values": {"conductivity_W_per_m_K": 4.0, "conductivity_by_axis_W_per_m_K": {"a": 3.2, "b": 3.7, "c": 5.2}, "isotopically_pure_conductivity_W_per_m_K": 4.1, "conductivity_in_100_nm_grains_W_per_m_K": 2.7, "lattice_thermal_diffusivity_mm2_per_s": 1.5, "isochoric_heat_capacity_MJ_per_m3_K": 2.64, "heat_carriers": {"median_free_path_nm": 40, "median_speed_km_per_s": 3.4, "median_lifetime_ps": 10, "percent_of_heat_capacity_that_carries_half_the_heat": 0.39}, "frequency_below_which_heat_is_carried_cm-1": {"50%": 62, "90%": 154}, "percent_of_heat_by_frequency_cm-1": {"0 to 25": 9, "25 to 50": 25, "50 to 75": 31, "75 to 100": 15, "100 to 125": 6, "125 to 150": 3, "150 to 175": 3, "175 to 200": 3, "200 to 225": 2, "over 225": 3}, "percent_of_heat_by_branch": {"1": 32, "2": 19, "3": 29, "4": 3, "5": 3, "6": 0, "7 to 36": 13}, "modes_that_carry_the_most_heat": [{"branch": 1, "at": "q = (0, 1/7, 0)", "equivalent_wavevectors": 2, "frequency_cm-1": 19, "speed_km_per_s": 3.4, "lifetime_ps": 200, "percent_of_heat": 5.5}, {"branch": 3, "at": "q = (0, 1/7, 1/5)", "equivalent_wavevectors": 4, "frequency_cm-1": 62, "speed_km_per_s": 6.5, "lifetime_ps": 18, "percent_of_heat": 4.1}, {"branch": 3, "at": "q = (1/11, 1/7, 1/5)", "equivalent_wavevectors": 8, "frequency_cm-1": 71, "speed_km_per_s": 6.0, "lifetime_ps": 12, "percent_of_heat": 4.0}, {"branch": 1, "at": "q = (0, 0, 1/5)", "equivalent_wavevectors": 2, "frequency_cm-1": 26, "speed_km_per_s": 3.3, "lifetime_ps": 91, "percent_of_heat": 3.5}, {"branch": 3, "at": "q = (1/11, 0, 1/5)", "equivalent_wavevectors": 4, "frequency_cm-1": 66, "speed_km_per_s": 6.5, "lifetime_ps": 13, "percent_of_heat": 2.9}, {"branch": 3, "at": "q = (0, 0, 1/5)", "equivalent_wavevectors": 2, "frequency_cm-1": 57, "speed_km_per_s": 7.1, "lifetime_ps": 15, "percent_of_heat": 2.7}, {"branch": 3, "at": "q = (1/11, 0, 0)", "equivalent_wavevectors": 2, "frequency_cm-1": 39, "speed_km_per_s": 6.1, "lifetime_ps": 23, "percent_of_heat": 2.3}, {"branch": 1, "at": "q = (1/11, 1/7, 0)", "equivalent_wavevectors": 4, "frequency_cm-1": 30, "speed_km_per_s": 3.6, "lifetime_ps": 35, "percent_of_heat": 2.1}], "heat_capacity_weighted_anharmonic_linewidth_percent_of_frequency": 2.1, "cubic_forces_at_classical_thermal_displacements_percent_of_harmonic": 21, "four_phonon_percent_of_heat_carrying_phonons_scattering": 7, "tunnelling_percent_of_conductivity": 7}, "ground_state": {"method": "r²SCAN", "program": "dft", "energy_above_hull_meV_per_atom": 77, "magnetic_order": "none"}, "notes_on_the_results": {"notes": ["Its phonons live so long that scattering by electrons, which is left out, may well dominate. So the conductivity may be several times too high, and fall too fast with temperature.", "The conductivity would be 8% higher without four-phonon scattering, and unchanged in the relaxation-time approximation.", "Our own correction for the longest sound waves, which phono3py's mesh samples poorly, gives 16% of the conductivity.", "A separate calculation of its harmonic spectrum, by frozen waves, found no imaginary mode at its own wavevectors."]}, "run_times": {"this_property": ["Drawing of randomly displaced supercells: 2 s on 4 vCPUs (Intel Xeon).", "r²SCAN single point, 122 runs: from 12 s (36 atoms, 3×3×3 k-mesh) to 5.0 min (60 atoms, 30 k-points) on 16 vCPUs, summing to 69 min.", "phono3py and FourPhonon, phonon Boltzmann transport with three-phonon scattering and randomly sampled four-phonon processes, after a fit of force constants to given forces (12 atoms, 770 three-phonon q-points): 4.0 min on 16 vCPUs (Intel Xeon).", "Together these used 19 vCPU-hours."]}}